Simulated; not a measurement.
{"formula": "MgPd2Sb", "space_group": "P6_3/mmc", "property": "Mössbauer parameters", "of": {"nucleus": "121Sb"}, "method": {"name": "r²SCAN", "program": "dft", "known_error": "In our tests its isomer shifts missed 16 measured ones by 0.5 mm/s on average, and its quadrupole couplings missed 83 measured ones of various elements, three of them Sb's, by 10% in the median."}, "notes": ["The parameters are for atoms at rest. Velocities are for the γ ray of 37.13 keV. The coupling is eQVzz, for the ground level's tabulated quadrupole moment Q of −543 mb (Stone, IAEA, INDC(NDS)-0833, 2021).", "The isomer shift is against InSb, from the density at the nucleus by a straight line that is fitted to the measured shifts of 16 sites. In our tests that line put InSb itself at +0.47 mm/s, and not at zero. How well it ranks similar crystals hasn't been tested.", "Spin–orbit coupling is left out, which can move the gradients at and beside Sb. In our tests it moved some heavy elements' by next to nothing, and Bi's in Bi₂Se₃ by over half."], "caution": "The crystal's structure or ground state is in some doubt; see the notes after the results.", "values": {"sites": {"Sb": {"isomer_shift_mm_per_s": 0.66, "quadrupole_coupling_mm_per_s": 3.15, "Vzz_1e21_V_per_m2": -7.19, "asymmetry": 0, "Vzz_axis": "along c (towards a neighbouring Pd)"}}}, "structure": {"cell": {"a": 4.497, "c": 8.189}, "sites": [["Mg", "2a", 0, 0, 0], ["Pd", "4f", "1/3", "2/3", 0.583], ["Sb", "2c", "1/3", "2/3", 0.25]], "relaxed_in": "r²SCAN", "starting_structure": "a calculated one from the Open Quantum Materials Database"}, "ground_state": {"method": "r²SCAN", "program": "dft", "energy_above_hull_meV_per_atom": 45, "magnetic_order": "none"}, "notes_on_the_results": {"notes": ["By Löwdin's projections, Sb's valence shell holds 1.68 s and 3.78 p electrons, of which the p orbital along the axis of Vzz holds 1.29 electrons, and the two across it 1.25 each on average. These counts move charge from anions to cations, so they compare only between sites with like neighbours, and to about 0.03 electron. In our tests an imbalance of under 0.2 electron followed the gradient poorly. In a few test crystals an s electron was worth about −19 mm/s of shift, and a p electron +1.", "The remaining notes are on the crystal's structure and ground state.", "Another structure of this formula, one from the Materials Project in space group Fm-3m, lies 14 meV per atom below the crystal."]}, "run_times": {"this_property": ["r²SCAN single point with electric field gradients (8 atoms, 3,240 k-points): 10 s on 16 vCPUs (Intel Xeon).", "r²SCAN single point with electric field gradients (8 atoms, 1,568 k-points): 20 s on 4 vCPUs (Intel Xeon).", "r²SCAN single point (8 atoms, 726 k-points): 11 s on 4 vCPUs (AMD EPYC).", "Together these used 4.7 vCPU-minutes."]}}